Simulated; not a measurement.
{"material": "TiSb on Ge(110)", "family": "metallic compounds on silicon and germanium", "design": {"semiconductor": "Ge", "face": "(110)", "contact": "TiSb"}, "name": "TiSb on Ge(110)", "semiconductor": "Ge", "semiconductor_face": "(110)", "contact": "TiSb", "contact_structure": "relaxed from COD 1531830", "contact_space_group": "P6_3/mmc", "spin": "none, so any magnetic order is left out", "terminating_element": null, "segregated_element": null, "method": "Periodic cells of alternating semiconductor and contact, each with two interfaces and its own orientation of the contact, which takes the strain. The learned potential PET-MAD chose each cell's endings and arrangement. Our DFT code then relaxed all but the semiconductor's middle in r²SCAN (with that build's own PAW datasets, at 480 eV). That build's own runs of the bulk crystals set its energies and levels against tables of the crystals' lattices, energies of formation and HSE06 band edges. Those tables and the comparison with measurements were made beforehand, with older builds of our DFT code. The potential searched the cell twice, on slabs with 6 and with 12 Å of the contact, and the first structure was kept unless the second was over 0.02 J/m² lower by that potential. A barrier joins r²SCAN's Fermi level to the bulk's HSE06 band edges through the electrostatic potential in that middle, with spin–orbit coupling in the valence edge. It and the interface energy are means of the cell's two interfaces. The interface energy is against the bulk semiconductor and the strained contact, whose strain energy is the learned potential's, at the chemical potentials given, which are in the middle of any range that is left free, and against the pure element for any added atoms. That with no reservoir has each cell at the potentials that favour it least, of those that the two crystals allow. A relaxation has settled once its forces are under 0.12 eV/Å and the next step promises under 0.03 eV, or once they are under 0.35 eV/Å and two steps have gained under 0.03 eV.", "check_against_measurements": {"summary": "This method failed its comparison with measurements on such contacts. Against published barriers of 12 compound contacts on Si and Ge, half of them sputtered nitrides and most with one reading, it was 0.30 eV off (root mean square). The difference between two contacts was 0.36 eV off, which is worse than the 0.26 eV of predicting none, and had the right sign in only 7 of 18 pairs that differ by 0.2 eV or more. Three of the nitrides, including the worst miss, had an amorphous layer at the interface, which the calculation lacks, but it fails without them too. SiGe and interface energies are unchecked. So these values are this method's, and aren't known to be a real contact's.", "properties": {}}, "known_limit": "In the comparison with measurements, six of the seven contacts on Ge whose electron barriers were calculated under 0.35 eV measure 0.49 to 0.60 eV. So a low calculated electron barrier on Ge, or a high one for holes, is probably not a real contact's.", "notes": ["with one cell, the barrier is that of the arrangement found, and another search could give a different one", "every interface is clean and at 0 K; the search lets the outer 3 to 4 Å of each crystal mix, which for a reactive metal can take up most or all of the contact, as that may be only 11 Å thick", "the search is short and can miss the lowest arrangement, and the barriers have no image lowering or band bending", "the k-mesh is shifted to leave out the zone's centre, so states at a band's very edge aren't sampled; a negative barrier means that the Fermi level lies in the band, and its size is rough", "VASP supplied the band edges' small steps from the k-mesh to the true extrema, and the spin–orbit shift"], "electron_barrier_eV": 0.49, "hole_barrier_eV": 0.16, "hse06_band_gap_eV": 0.65, "interface_energy_J_per_m2": 0.95, "interface_energy_with_no_reservoir_J_per_m2": 1.03, "values_are": "means over the cells", "cells_without_a_result": 0, "barrier_standard_error_eV": 0.14, "barrier_standard_error_is": "from the 0.14 eV by which such a contact's cells usually scatter", "chemical_potentials_against_the_elements_eV": {"Ge": 0.0, "Ti": -0.58, "Sb": -0.58}, "cells": [{"contact_face": "(10-11)", "contact_strains_percent": [5.2, -6.1], "area_angstrom2": 113.9, "formula": "Ge128Sb32Ti34", "electron_barrier_eV": 0.49, "hole_barrier_eV": 0.16, "interface_energy_J_per_m2": 0.95, "k_mesh": [4, 2, 1], "largest_force_eV_per_angstrom": 0.09, "relaxation_settled": true, "thickest_mixed_layer_angstrom": 0.1, "contact_atoms": 66, "contact_atoms_over_3.6_angstrom_from_the_semiconductors": 38, "structure_from_the_learned_potential": {"lattice_angstrom": [[4.013, 5.676, 0.0], [-12.04, 11.351, 0.0], [-3.464, 2.431, 38.436]], "species": ["Ti", "Ti", "Ti", "Ti", "Sb", "Sb", "Sb", "Sb", "Sb", "Ti", "Ti", "Ti", "Sb", "Sb", "Ti", "Sb", "Ti", "Ti", "Ti", "Ge", "Ge", "Ge", "Ge", "Ge", "Ge", "Ge", "Ge", "Ge", "Ge", "Ge", "Ge", "Ge", "Ge", "Ge", "Ge", "Ge", "Ge", "Ge", "Ge", "Ge", "Ge", "Ge", "Ge", "Ge", "Ge", "Ge", "Ge", "Ge", "Ge", "Ge", "Ge", "Ge", "Ge", "Ge", "Ge", "Ge", "Ge", "Ge", "Ge", "Ge", "Ge", "Ge", "Ge", "Ge", "Ge", "Ge", "Ge", "Ge", "Ge", "Ge", "Ge", "Ge", "Ge", "Ge", "Ge", "Ge", "Ge", "Ge", "Ge", "Ge", "Ge", "Ge", "Ge", "Ge", "Ge", "Ge", "Ge", "Ge", "Ge", "Ge", "Ge", "Ge", "Ge", "Ge", "Ge", "Ge", "Ge", "Ge", "Ge", "Ge", "Ge", "Ge", "Ge", "Ge", "Ge", "Ge", "Ge", "Ge", "Ge", "Ge", "Ge", "Ge", "Ge", "Ge", "Ge", "Ge", "Ge", "Ge", "Ge", "Ge", "Ge", "Ge", "Ge", "Ge", "Ge", "Ge", "Ge", "Ge", "Ge", "Ge", "Ge", "Ge", "Ge", "Ge", "Ge", "Ge", "Ge", "Ge", "Ge", "Ge", "Ge", "Ge", "Ge", "Ge", "Ge", "Ge", "Ti", "Ge", "Ti", "Ti", "Sb", "Sb", "Sb", "Sb", "Ti", "Ti", "Ti", "Ti", "Sb", "Sb", "Sb", "Sb", "Ti", "Ti", "Ti", "Ti", "Sb", "Sb", "Sb", "Sb", "Ti", "Ti", "Ti", "Ti", "Sb", "Sb", "Sb", "Sb", "Ti", "Ti", "Ti", "Ti", "Sb", "Sb", "Sb", "Sb", "Ti", "Ti", "Ti", "Ti", "Sb", "Sb", "Sb", "Sb"], "cartesian_positions_angstrom": [[2.05, 7.222, -16.45], [-9.8, 11.357, -16.303], [-6.185, 10.108, -16.309], [-1.998, 8.547, -16.325], [-6.689, 14.743, -15.241], [-2.541, 6.087, -15.241], [1.324, 4.921, -15.112], [0.282, 8.696, -15.007], [-6.595, 7.76, -14.842], [-5.204, 5.366, -14.964], [-5.224, 12.467, -14.607], [-9.294, 13.87, -14.752], [-3.816, 9.973, -14.685], [0.261, 1.216, -14.639], [-1.093, 3.631, -14.44], [-7.802, 11.388, -14.328], [-0.414, 6.494, -13.553], [-4.091, 7.404, -13.317], [2.501, 5.918, -12.685], [-2.595, 2.662, -12.386], [-5.779, 13.921, -12.329], [-7.744, 15.472, -12.409], [-4.257, 4.624, -12.25], [-9.956, 14.166, -12.226], [-8.004, 9.927, -12.064], [0.237, 4.477, -12.119], [-1.834, 8.344, -12.023], [-6.039, 8.463, -11.97], [-3.912, 9.803, -11.982], [-12.027, 11.355, -10.239], [-5.996, 12.8, -10.123], [1.943, 7.15, -10.125], [-10.022, 12.819, -10.138], [-8.016, 11.387, -10.091], [-4.016, 5.714, -10.029], [-4.006, 11.346, -10.02], [-0.011, 5.627, -9.967], [-1.978, 7.092, -9.935], [-6.026, 7.102, -9.937], [-8.036, 15.657, -8.12], [-6.03, 14.19, -8.069], [-8.058, 9.978, -8.057], [-10.008, 14.169, -8.064], [-1.982, 2.829, -8.05], [-3.995, 4.257, -8.042], [-4.017, 9.916, -8.017], [0.03, 4.22, -7.99], [-1.994, 8.53, -7.98], [-6.061, 8.551, -7.98], [-6.02, 12.77, -6.02], [-2.007, 7.095, -6.02], [-6.02, 7.095, -6.02], [-10.033, 12.77, -6.02], [2.007, 7.095, -6.02], [-8.027, 11.351, -6.02], [-4.013, 5.676, -6.02], [-4.013, 11.351, -6.02], [-0.0, 0.0, -6.02], [-0.0, 5.676, -6.02], [-8.027, 9.932, -4.013], [-4.013, 4.257, -4.013], [-4.013, 9.932, -4.013], [-8.027, 15.608, -4.013], [-0.0, 4.257, -4.013], [-6.02, 14.189, -4.013], [-2.007, 8.514, -4.013], [-6.02, 8.514, -4.013], [-10.033, 14.189, -4.013], [-2.007, 2.838, -4.013], [-6.02, 12.77, -2.007], [-2.007, 7.095, -2.007], [-6.02, 7.095, -2.007], [-10.033, 12.77, -2.007], [2.007, 7.095, -2.007], [-8.027, 11.351, -2.007], [-4.013, 5.676, -2.007], [-4.013, 11.351, -2.007], [-12.04, 11.351, -2.007], [0.0, 5.676, -2.007], [-8.027, 9.932, -0.0], [-4.013, 4.257, -0.0], [-4.013, 9.932, -0.0], [-8.027, 15.608, -0.0], [0.0, 4.257, -0.0], [-6.02, 14.189, 0.0], [-2.007, 8.514, 0.0], [-6.02, 8.514, 0.0], [-10.033, 14.189, 0.0], [-2.007, 2.838, 0.0], [-6.02, 12.77, 2.007], [-2.007, 7.095, 2.007], [-6.02, 7.095, 2.007], [-10.033, 12.77, 2.007], [2.007, 7.095, 2.007], [-8.027, 11.351, 2.007], [-4.013, 5.676, 2.007], [-4.013, 11.351, 2.007], [-0.0, 0.0, 2.007], [-0.0, 5.676, 2.007], [-8.027, 9.932, 4.013], [-4.013, 4.257, 4.013], [-4.013, 9.932, 4.013], [-8.027, 15.608, 4.013], [-0.0, 4.257, 4.013], [-6.02, 14.189, 4.013], [-2.007, 8.514, 4.013], [-6.02, 8.514, 4.013], [-10.033, 14.189, 4.013], [-2.007, 2.838, 4.013], [-6.02, 12.77, 6.02], [-2.007, 7.095, 6.02], [-6.02, 7.095, 6.02], [-10.033, 12.77, 6.02], [2.007, 7.095, 6.02], [-8.027, 11.351, 6.02], [-4.013, 5.676, 6.02], [-4.013, 11.351, 6.02], [-0.0, 0.0, 6.02], [-0.0, 5.676, 6.02], [-7.999, 9.809, 7.865], [1.948, 2.902, 7.979], [-6.069, 14.202, 7.999], [-8.062, 15.626, 8.019], [-3.992, 9.917, 8.08], [-5.981, 8.453, 8.05], [-0.055, 4.318, 8.092], [-4.011, 4.277, 8.074], [-2.009, 2.802, 8.108], [-1.977, 8.459, 8.155], [-7.978, 11.359, 9.68], [-10.023, 12.666, 9.836], [-5.998, 12.902, 10.083], [-3.942, 5.748, 10.07], [-6.028, 7.056, 10.085], [-4.048, 11.345, 10.121], [2.045, 7.03, 10.186], [-7.98, 16.891, 10.127], [-0.036, 5.702, 10.173], [-1.981, 7.282, 10.401], [-7.122, 14.927, 11.556], [-8.495, 9.903, 11.583], [-6.457, 8.602, 11.93], [0.202, 4.016, 12.017], [-4.202, 4.204, 11.943], [-9.954, 13.739, 12.014], [-2.1, 2.79, 12.195], [-7.681, 12.428, 12.187], [-5.263, 10.746, 12.244], [-1.944, 8.205, 12.974], [-10.181, 11.081, 13.15], [-2.813, 5.798, 13.966], [-6.802, 7.436, 14.281], [-6.88, 14.217, 14.259], [1.158, 4.635, 14.481], [-1.286, 3.375, 14.593], [-1.406, 10.643, 14.364], [-5.281, 11.903, 14.588], [-9.602, 13.437, 14.592], [-3.898, 9.48, 14.484], [-0.105, 0.955, 14.628], [-7.927, 11.06, 14.762], [0.07, 8.214, 14.82], [-4.416, 7.183, 15.898], [-8.435, 15.671, 16.046], [-8.768, 8.79, 15.951], [-0.836, 5.941, 15.954], [-1.184, 3.643, 17.432], [-9.311, 13.348, 17.337], [-1.224, 10.502, 17.155], [-5.17, 12.185, 17.404], [0.356, 8.093, 17.598], [0.042, 1.198, 17.43], [-3.931, 9.767, 17.314], [-7.644, 10.985, 17.565], [1.571, 5.623, 17.614], [-10.342, 10.206, 17.866], [-2.368, 7.409, 17.751], [-6.381, 8.522, 17.583], [-3.156, 5.033, 18.95], [1.119, 3.364, 19.196], [-2.772, 11.899, 19.05], [-7.163, 13.522, 19.017], [0.492, 8.386, 20.39], [0.341, 0.977, 20.292], [-3.669, 9.595, 20.227], [-7.704, 11.211, 20.414], [-2.017, 7.229, 20.507], [1.668, 5.945, 20.397], [-6.326, 8.78, 20.396], [-10.13, 9.964, 20.744], [-0.823, 4.77, 20.761], [-8.8, 14.904, 20.966], [-4.693, 6.41, 20.902], [-4.783, 13.231, 20.648]]}, "structure_relaxed_in_r2scan": {"lattice_angstrom": [[4.013, 5.676, 0.0], [-12.04, 11.351, 0.0], [-3.472, 2.427, 38.431]], "species": ["Ti", "Ti", "Ti", "Ti", "Sb", "Sb", "Sb", "Sb", "Sb", "Ti", "Ti", "Ti", "Sb", "Sb", "Ti", "Sb", "Ti", "Ti", "Ti", "Ge", "Ge", "Ge", "Ge", "Ge", "Ge", "Ge", "Ge", "Ge", "Ge", "Ge", "Ge", "Ge", "Ge", "Ge", "Ge", "Ge", "Ge", "Ge", "Ge", "Ge", "Ge", "Ge", "Ge", "Ge", "Ge", "Ge", "Ge", "Ge", "Ge", "Ge", "Ge", "Ge", "Ge", "Ge", "Ge", "Ge", "Ge", "Ge", "Ge", "Ge", "Ge", "Ge", "Ge", "Ge", "Ge", "Ge", "Ge", "Ge", "Ge", "Ge", "Ge", "Ge", "Ge", "Ge", "Ge", "Ge", "Ge", "Ge", "Ge", "Ge", "Ge", "Ge", "Ge", "Ge", "Ge", "Ge", "Ge", "Ge", "Ge", "Ge", "Ge", "Ge", "Ge", "Ge", "Ge", "Ge", "Ge", "Ge", "Ge", "Ge", "Ge", "Ge", "Ge", "Ge", "Ge", "Ge", "Ge", "Ge", "Ge", "Ge", "Ge", "Ge", "Ge", "Ge", "Ge", "Ge", "Ge", "Ge", "Ge", "Ge", "Ge", "Ge", "Ge", "Ge", "Ge", "Ge", "Ge", "Ge", "Ge", "Ge", "Ge", "Ge", "Ge", "Ge", "Ge", "Ge", "Ge", "Ge", "Ge", "Ge", "Ge", "Ge", "Ge", "Ge", "Ge", "Ge", "Ti", "Ge", "Ti", "Ti", "Sb", "Sb", "Sb", "Sb", "Ti", "Ti", "Ti", "Ti", "Sb", "Sb", "Sb", "Sb", "Ti", "Ti", "Ti", "Ti", "Sb", "Sb", "Sb", "Sb", "Ti", "Ti", "Ti", "Ti", "Sb", "Sb", "Sb", "Sb", "Ti", "Ti", "Ti", "Ti", "Sb", "Sb", "Sb", "Sb", "Ti", "Ti", "Ti", "Ti", "Sb", "Sb", "Sb", "Sb"], "cartesian_positions_angstrom": [[2.085, 7.171, -16.371], [-10.027, 11.495, -16.302], [-6.077, 10.08, -16.206], [-2.233, 8.696, -16.361], [-6.972, 14.956, -15.164], [-2.574, 6.207, -15.21], [1.184, 4.922, -15.073], [0.134, 8.592, -15.056], [-6.72, 7.75, -14.873], [-5.161, 5.364, -14.889], [-5.433, 12.722, -14.831], [-9.46, 13.875, -14.641], [-3.806, 10.26, -14.556], [0.136, 1.255, -14.493], [-1.318, 3.714, -14.393], [-7.867, 11.396, -14.337], [-0.475, 6.495, -13.417], [-4.216, 7.678, -13.504], [2.383, 5.821, -12.546], [-2.678, 2.601, -12.353], [-5.839, 13.926, -12.356], [-7.786, 15.518, -12.212], [-4.284, 4.623, -12.276], [-9.957, 14.171, -12.111], [-8.067, 9.95, -12.043], [0.117, 4.327, -12.126], [-1.876, 8.35, -12.024], [-6.112, 8.472, -11.952], [-3.96, 9.728, -11.835], [-12.025, 11.354, -10.114], [-6.008, 12.804, -10.126], [1.96, 7.132, -10.079], [-10.04, 12.822, -10.062], [-8.032, 11.397, -10.063], [-4.014, 5.7, -10.052], [-4.029, 11.355, -9.978], [-0.009, 5.608, -9.996], [-1.974, 7.084, -9.939], [-6.03, 7.087, -9.946], [-8.032, 15.633, -8.061], [-6.025, 14.182, -8.068], [-8.054, 9.97, -8.045], [-10.014, 14.18, -8.024], [-1.996, 2.846, -8.028], [-4.005, 4.272, -8.043], [-4.021, 9.898, -8.003], [0.026, 4.227, -7.992], [-1.99, 8.521, -7.984], [-6.065, 8.535, -7.991], [-6.02, 12.77, -6.02], [-2.007, 7.095, -6.02], [-6.02, 7.095, -6.02], [-10.033, 12.77, -6.02], [2.007, 7.095, -6.02], [-8.027, 11.351, -6.02], [-4.013, 5.676, -6.02], [-4.013, 11.351, -6.02], [0.0, 0.0, -6.02], [0.0, 5.676, -6.02], [-8.027, 9.932, -4.013], [-4.013, 4.257, -4.013], [-4.013, 9.932, -4.013], [-8.027, 15.608, -4.013], [0.0, 4.257, -4.013], [-6.02, 14.189, -4.013], [-2.007, 8.514, -4.013], [-6.02, 8.514, -4.013], [-10.033, 14.189, -4.013], [-2.007, 2.838, -4.013], [-6.02, 12.77, -2.007], [-2.007, 7.095, -2.007], [-6.02, 7.095, -2.007], [-10.033, 12.77, -2.007], [2.007, 7.095, -2.007], [-8.027, 11.351, -2.007], [-4.013, 5.676, -2.007], [-4.013, 11.351, -2.007], [-12.04, 11.351, -2.007], [0.0, 5.676, -2.007], [-8.027, 9.932, 0.0], [-4.013, 4.257, 0.0], [-4.013, 9.932, 0.0], [-8.027, 15.608, 0.0], [0.0, 4.257, 0.0], [-6.02, 14.189, 0.0], [-2.007, 8.514, 0.0], [-6.02, 8.514, 0.0], [-10.033, 14.189, 0.0], [-2.007, 2.838, 0.0], [-6.02, 12.77, 2.007], [-2.007, 7.095, 2.007], [-6.02, 7.095, 2.007], [-10.033, 12.77, 2.007], [2.007, 7.095, 2.007], [-8.027, 11.351, 2.007], [-4.013, 5.676, 2.007], [-4.013, 11.351, 2.007], [0.0, 0.0, 2.007], [0.0, 5.676, 2.007], [-8.027, 9.932, 4.013], [-4.013, 4.257, 4.013], [-4.013, 9.932, 4.013], [-8.027, 15.608, 4.013], [0.0, 4.257, 4.013], [-6.02, 14.189, 4.013], [-2.007, 8.514, 4.013], [-6.02, 8.514, 4.013], [-10.033, 14.189, 4.013], [-2.007, 2.838, 4.013], [-6.02, 12.77, 6.02], [-2.007, 7.095, 6.02], [-6.02, 7.095, 6.02], [-10.033, 12.77, 6.02], [2.007, 7.095, 6.02], [-8.027, 11.351, 6.02], [-4.013, 5.676, 6.02], [-4.013, 11.351, 6.02], [0.0, 0.0, 6.02], [0.0, 5.676, 6.02], [-7.986, 9.799, 7.862], [1.96, 2.914, 7.979], [-6.058, 14.19, 7.984], [-8.04, 15.616, 7.999], [-3.985, 9.928, 8.073], [-5.966, 8.456, 8.037], [-0.041, 4.33, 8.08], [-4.009, 4.285, 8.077], [-1.993, 2.826, 8.066], [-1.973, 8.465, 8.137], [-8.003, 11.348, 9.681], [-10.009, 12.671, 9.816], [-5.994, 12.86, 10.04], [-3.929, 5.746, 10.086], [-6.011, 7.081, 10.075], [-4.021, 11.351, 10.114], [2.062, 7.05, 10.101], [-7.969, 16.919, 10.085], [-0.017, 5.74, 10.138], [-1.988, 7.298, 10.382], [-7.114, 14.901, 11.501], [-8.522, 9.903, 11.587], [-6.427, 8.662, 11.915], [0.289, 4.035, 11.943], [-4.169, 4.138, 11.936], [-9.974, 13.655, 12.072], [-2.028, 2.812, 12.083], [-7.632, 12.421, 12.141], [-5.231, 10.834, 12.264], [-1.933, 8.238, 12.936], [-10.322, 11.131, 13.06], [-2.817, 5.902, 14.046], [-6.832, 7.332, 14.181], [-6.895, 14.269, 14.27], [1.169, 4.582, 14.415], [-1.346, 3.467, 14.435], [-1.262, 10.514, 14.506], [-5.375, 11.919, 14.573], [-9.524, 13.33, 14.606], [-3.824, 9.518, 14.502], [-0.106, 1.055, 14.738], [-7.984, 10.966, 14.64], [0.145, 8.047, 14.728], [-4.549, 7.279, 15.88], [-8.544, 15.73, 15.981], [-8.666, 8.701, 15.96], [-0.757, 5.859, 16.017], [-1.294, 3.523, 17.324], [-9.35, 13.505, 17.4], [-1.211, 10.652, 17.28], [-5.27, 12.092, 17.344], [0.16, 8.209, 17.509], [0.153, 1.098, 17.541], [-3.802, 9.721, 17.341], [-7.85, 11.112, 17.436], [1.589, 5.759, 17.691], [-10.4, 10.068, 17.789], [-2.436, 7.287, 17.726], [-6.371, 8.675, 17.635], [-3.04, 4.939, 19.065], [0.862, 3.502, 19.107], [-2.979, 12.043, 18.981], [-7.081, 13.432, 19.067], [0.338, 8.271, 20.324], [0.318, 1.164, 20.405], [-3.722, 9.747, 20.284], [-7.842, 11.132, 20.312], [-2.248, 7.341, 20.508], [1.76, 5.864, 20.507], [-6.305, 8.758, 20.46], [-10.344, 10.08, 20.668], [-0.841, 4.921, 20.876], [-8.908, 14.786, 20.813], [-4.812, 6.339, 20.856], [-4.83, 13.374, 20.726]]}}], "notes_on_the_results": {"notes": ["the search could add or remove atoms at the chemical potentials given, as if from a reservoir, and the interface energy includes what that gained; had the two crystals been their only source, with pure elements left over, the same cells would give 1.03 J/m², or less if those elements reacted in turn"]}, "run_times": ["structure search with the learned potential PET-MAD (217 atoms): 918 s on 16 vCPUs (AMD EPYC).", "structure search with the learned potential PET-MAD (194 atoms): 2,458 s on 16 vCPUs (AMD EPYC).", "r²SCAN relaxation of a contact's cell in our DFT code (194 atoms): 326 s on 32 vCPUs (AMD EPYC).", "r²SCAN single point of a contact's cell in our DFT code (194 atoms): 232 s on 60 vCPUs (Intel Xeon).", "r²SCAN single point of the bulk semiconductor in our DFT code (2 atoms): 5 s on 16 vCPUs (Intel Xeon).", "r²SCAN single points of the bulk references in our DFT code, 2 runs (2 atoms): 3 to 6 s each on 16 vCPUs (AMD EPYC).", "r²SCAN single points of the bulk references in our DFT code, 2 runs (2 to 4 atoms): 5 to 6 s each on 8 vCPUs (AMD EPYC)."]}